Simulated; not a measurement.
{"formula": "SrY2Ag", "space_group": "P4mm", "property": "Bader charges", "method": {"name": "r²SCAN, with Bader's analysis of the density", "program": "our DFT code", "known_error": "In our tests on over 100 crystals, our DFT code's and VASP's mean charges of an element differed by 0.01 e in the median, and by about 0.3 e at most, in perchlorates, where our DFT code's match a calculation with all the electrons."}, "notes": ["A Bader charge is not an oxidation state: in a salt it's usually smaller, and in an alloy it also counts how the atoms share the space.", "Our own script averages the atoms' charges, and gives any maximum of the density on a bond between two like atoms of a non-metal or metalloid to those atoms.", "Electrons between the atoms, as in an electride, count as an atom's unless the density has a maximum there.", "The remaining notes are on the crystal's structure and ground state.", "r²SCAN can give a metal moments that are too large, or that the real one lacks, and can choose the wrong order."], "caution": "Some of these results are doubtful; see the notes after them.", "values": {"mean_charges_e": {"Sr": 1.13, "Y": null, "Ag": -1.72}, "mean_basin_volumes_Å3": {"Sr": 24.9, "Y": 33.2, "Ag": 36.7}, "electrons_outside_the_atoms_per_formula_unit": null}, "structure": {"cell": {"a": 3.744, "c": 9.287}, "sites": [["Sr", "1a", 0, 0, 0], ["Y", "1a", 0, 0, 0.4023], ["Y", "1b", 0.5, 0.5, 0.6579], ["Ag", "1b", 0.5, 0.5, 0.2375]], "relaxed_in": "r²SCAN", "starting_structure": "a calculated one from the Alexandria database"}, "ground_state": {"method": "r²SCAN", "program": "our DFT code", "energy_above_hull_meV_per_atom": 85, "magnetic_order": "ferromagnetic"}, "notes_on_the_results": {"notes": ["The density has maxima away from the nuclei, whose 0.21 electrons per formula unit belong to no atom.", "Some are so faint that a small change of the density could remove them. Y has +0.40 e with them and about +0.30 without, so its charge is not settled."]}, "run_times": {"this_property": ["Our DFT code, r²SCAN single point with Bader charges (4 atoms, 1,800 k-points, spin-polarised): 3.1 min on 4 vCPUs (Intel Xeon)."]}}